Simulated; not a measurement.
{"formula": "Pd2HfSn", "space_group": "Pmmn", "property": "band gap", "method": {"name": "HSE06, without phonons or spin–orbit coupling", "program": "dft", "known_error": "In our tests HSE06 closed several narrow gaps, of up to 0.3 eV, and an optical one of 0.75 eV. A zero can also be false where the real crystal has a lower symmetry."}, "structure": {"origin_choice": 2, "cell": {"a": 4.782, "b": 6.107, "c": 4.831}, "sites": [["Pd", "4e", 0.25, 0.0011, 0.2061], ["Hf", "2a", 0.25, 0.25, 0.7233], ["Sn", "2b", 0.25, 0.75, 0.719]], "relaxed_in": "r²SCAN", "starting_structure": "a calculated one from the Alexandria database"}, "values": {"band_gap_eV": 0.0, "band_gap_with_spin_orbit_eV": null}, "ground_state": {"method": "r²SCAN", "program": "dft", "energy_above_hull_meV_per_atom": 53, "band_gap_eV": 0.0, "band_gap_with_spin_orbit_eV": 0.0, "magnetic_order": "none"}, "notes_on_the_results": {"notes": ["HSE06 with spin–orbit coupling wasn't run, since so plain a metal would have no gap with it either."]}, "run_times": {"this_property": ["HSE06 single point with band energies (8 atoms, 108 k-points, bands at 9 k-points): 37 s on 16 vCPUs (Intel Xeon)."]}}